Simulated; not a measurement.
{"series": "Ions by the loss of NH2 from MCl(NH2)2, in the gas", "what_changes": "the central atom, M", "about": "These values are gathered from the members' own records, and the series may have further members that aren't given here. A pair of members is compared in the methods that have both. The methods disagree on it if two put it in opposite orders, each by more than any stated margin, and it's otherwise too close to tell if one is within that margin. Signs are counted likewise. A percentage is null where the mean size is within the margin. Agreement between methods doesn't show that they're right.", "quantities": [{"quantity": "the threshold at 0 K of dissociative attachment, with the electron on what is lost, in eV", "methods_and_checks": ["A threshold is the least energy that an electron has to bring for the parts at rest, with no barrier or resonance calculated, and a negative one means that the step gives out energy. Single points in PySCF, in a triple-zeta basis with diffuse functions (quadruple zeta for CCSD(T)), on ωB97X-D3(BJ) structures, with a shared spin–orbit shift and, unless the value is vertical, zero-point energy. A member may never have been made. Each ion has the lowest form that any start reached. Other isomers weren't searched for, and may lie lower. Thresholds of attachment aren't checked against measurements."], "members": [{"member": "e⁻ + TiCl(NH2)2 → TiCl(NH2) + NH2⁻", "ωB97M-V": 3.3, "PBE0-D3(BJ)": 3.4, "r²SCAN-D4": 3.47, "B2GP-PLYP-D3(BJ)": 3.38, "CCSD(T)": 3.46}, {"member": "e⁻ + ZrCl(NH2)2 → ZrCl(NH2) + NH2⁻", "note": "The singlet of ZrCl(NH2) lies too close to its triplet to be sure of its spin.", "ωB97M-V": 3.92, "PBE0-D3(BJ)": 3.92, "r²SCAN-D4": 3.88, "B2GP-PLYP-D3(BJ)": 3.94, "CCSD(T)": 3.91}, {"member": "e⁻ + HfCl(NH2)2 → HfCl(NH2) + NH2⁻", "ωB97M-V": 3.69, "PBE0-D3(BJ)": 3.94, "r²SCAN-D4": 4.04, "B2GP-PLYP-D3(BJ)": 3.79, "CCSD(T)": 3.58}, {"member": "e⁻ + BCl(NH2)2 → BCl(NH2) + NH2⁻", "ωB97M-V": 4.92, "PBE0-D3(BJ)": 4.82, "r²SCAN-D4": 4.64, "B2GP-PLYP-D3(BJ)": 4.8, "CCSD(T)": 4.75}, {"member": "e⁻ + AlCl(NH2)2 → AlCl(NH2) + NH2⁻", "ωB97M-V": 3.99, "PBE0-D3(BJ)": 3.83, "r²SCAN-D4": 3.78, "B2GP-PLYP-D3(BJ)": 3.89, "CCSD(T)": 3.88}, {"member": "e⁻ + GaCl(NH2)2 → GaCl(NH2) + NH2⁻", "ωB97M-V": 3.09, "PBE0-D3(BJ)": 3.09, "r²SCAN-D4": 2.99, "B2GP-PLYP-D3(BJ)": 3.11, "CCSD(T)": 3.12}, {"member": "e⁻ + InCl(NH2)2 → InCl(NH2) + NH2⁻", "ωB97M-V": 2.35, "PBE0-D3(BJ)": 2.31, "r²SCAN-D4": 2.19, "B2GP-PLYP-D3(BJ)": 2.3, "CCSD(T)": 2.32}, {"member": "e⁻ + SiCl(NH2)2 → SiCl(NH2) + NH2⁻", "ωB97M-V": 1.69, "PBE0-D3(BJ)": 2.05, "r²SCAN-D4": 2.09, "B2GP-PLYP-D3(BJ)": 1.87, "CCSD(T)": 1.75}, {"member": "e⁻ + GeCl(NH2)2 → GeCl(NH2) + NH2⁻", "ωB97M-V": 0.71, "PBE0-D3(BJ)": 0.93, "r²SCAN-D4": 0.93, "B2GP-PLYP-D3(BJ)": 0.78, "CCSD(T)": 0.71}, {"member": "e⁻ + SnCl(NH2)2 → SnCl(NH2) + NH2⁻", "ωB97M-V": 0.51, "PBE0-D3(BJ)": 0.67, "r²SCAN-D4": 0.7, "B2GP-PLYP-D3(BJ)": 0.46, "CCSD(T)": 0.43}], "agreement": {"margin": 0.05, "all methods": {"on_each_member's_sign": {"agree": 10, "disagree": 0}, "on_each_pair's_order": {"agree": 42, "disagree": 3}}, "PBE0-D3(BJ) against ωB97M-V": {"on_each_member's_sign": {"agree": 10, "disagree": 0}, "on_each_pair's_order": {"agree": 42, "disagree": 2, "too_close_to_tell": 1}, "mean_difference": 0.079, "mean_absolute_difference_as_percent_of_the_mean_size": 4.9, "mean_absolute_difference_in_changes_between_members_as_percent_of_their_mean_size": 11.5}, "r²SCAN-D4 against ωB97M-V": {"on_each_member's_sign": {"agree": 10, "disagree": 0}, "on_each_pair's_order": {"agree": 42, "disagree": 3}, "mean_difference": 0.054, "mean_absolute_difference_as_percent_of_the_mean_size": 7.5, "mean_absolute_difference_in_changes_between_members_as_percent_of_their_mean_size": 16.7}, "B2GP-PLYP-D3(BJ) against ωB97M-V": {"on_each_member's_sign": {"agree": 10, "disagree": 0}, "on_each_pair's_order": {"agree": 44, "disagree": 0, "too_close_to_tell": 1}, "mean_difference": 0.015, "mean_absolute_difference_as_percent_of_the_mean_size": 2.8, "mean_absolute_difference_in_changes_between_members_as_percent_of_their_mean_size": 6.5}, "CCSD(T) against ωB97M-V": {"on_each_member's_sign": {"agree": 10, "disagree": 0}, "on_each_pair's_order": {"agree": 44, "disagree": 0, "too_close_to_tell": 1}, "mean_difference": -0.026, "mean_absolute_difference_as_percent_of_the_mean_size": 2.7, "mean_absolute_difference_in_changes_between_members_as_percent_of_their_mean_size": 6.6}}}, {"quantity": "the threshold at 0 K of dissociative ionisation, in eV", "methods_and_checks": ["A threshold is the least energy that an electron has to bring for the parts at rest, with no barrier or resonance calculated, and a negative one means that the step gives out energy. Single points in PySCF, in a triple-zeta basis with diffuse functions (quadruple zeta for CCSD(T)), on ωB97X-D3(BJ) structures, with a shared spin–orbit shift and, unless the value is vertical, zero-point energy. A member may never have been made. Each ion has the lowest form that any start reached. Other isomers weren't searched for, and may lie lower. The check that follows covers only the members that are marked as within it. On 16 measured thresholds of dissociative ionisation (of halomethanes, three hydrides and three carbonyls), ωB97M-V is off by a mean of 0.25 eV (2.1%), which passes the limit of 3% that was set beforehand, as do its trends."], "members": [{"member": "e⁻ + TiCl(NH2)2 → TiCl(NH2)⁺ + NH2 + 2 e⁻", "ωB97M-V": 11.15, "PBE0-D3(BJ)": 11.09, "r²SCAN-D4": 11.11, "B2GP-PLYP-D3(BJ)": 11.18, "CCSD(T)": 11.36}, {"member": "e⁻ + ZrCl(NH2)2 → ZrCl(NH2)⁺ + NH2 + 2 e⁻", "ωB97M-V": 11.09, "PBE0-D3(BJ)": 11.0, "r²SCAN-D4": 10.94, "B2GP-PLYP-D3(BJ)": 11.13, "CCSD(T)": 11.2}, {"member": "e⁻ + HfCl(NH2)2 → HfCl(NH2)⁺ + NH2 + 2 e⁻", "ωB97M-V": 11.36, "PBE0-D3(BJ)": 11.23, "r²SCAN-D4": 11.26, "B2GP-PLYP-D3(BJ)": 11.3, "CCSD(T)": 11.38}, {"member": "e⁻ + BCl(NH2)2 → BCl(NH2)⁺ + NH2 + 2 e⁻", "ωB97M-V": 12.27, "PBE0-D3(BJ)": 12.29, "r²SCAN-D4": 12.15, "B2GP-PLYP-D3(BJ)": 12.25, "CCSD(T)": 12.33}, {"member": "e⁻ + AlCl(NH2)2 → AlCl(NH2)⁺ + NH2 + 2 e⁻", "ωB97M-V": 11.82, "PBE0-D3(BJ)": 11.75, "r²SCAN-D4": 11.74, "B2GP-PLYP-D3(BJ)": 11.81, "CCSD(T)": 11.89}, {"member": "e⁻ + GaCl(NH2)2 → GaCl(NH2)⁺ + NH2 + 2 e⁻", "ωB97M-V": 11.18, "PBE0-D3(BJ)": 11.1, "r²SCAN-D4": 11.1, "B2GP-PLYP-D3(BJ)": 11.18, "CCSD(T)": 11.3}, {"member": "e⁻ + InCl(NH2)2 → InCl(NH2)⁺ + NH2 + 2 e⁻", "ωB97M-V": 10.43, "PBE0-D3(BJ)": 10.28, "r²SCAN-D4": 10.27, "B2GP-PLYP-D3(BJ)": 10.38, "CCSD(T)": 10.48}, {"member": "e⁻ + SiCl(NH2)2 → SiCl(NH2)⁺ + NH2 + 2 e⁻", "ωB97M-V": 11.38, "PBE0-D3(BJ)": 11.42, "r²SCAN-D4": 11.33, "B2GP-PLYP-D3(BJ)": 11.39, "CCSD(T)": 11.48}, {"member": "e⁻ + GeCl(NH2)2 → GeCl(NH2)⁺ + NH2 + 2 e⁻", "ωB97M-V": 10.89, "PBE0-D3(BJ)": 10.88, "r²SCAN-D4": 10.84, "B2GP-PLYP-D3(BJ)": 10.89, "CCSD(T)": 10.97}, {"member": "e⁻ + SnCl(NH2)2 → SnCl(NH2)⁺ + NH2 + 2 e⁻", "ωB97M-V": 10.21, "PBE0-D3(BJ)": 10.16, "r²SCAN-D4": 10.17, "B2GP-PLYP-D3(BJ)": 10.11, "CCSD(T)": 10.25}], "agreement": {"margin": 0.05, "all methods": {"on_each_member's_sign": {"agree": 10, "disagree": 0}, "on_each_pair's_order": {"agree": 40, "disagree": 0, "too_close_to_tell": 5}}, "PBE0-D3(BJ) against ωB97M-V": {"on_each_member's_sign": {"agree": 10, "disagree": 0}, "on_each_pair's_order": {"agree": 43, "disagree": 0, "too_close_to_tell": 2}, "mean_difference": -0.058, "mean_absolute_difference_as_percent_of_the_mean_size": 0.6, "mean_absolute_difference_in_changes_between_members_as_percent_of_their_mean_size": 10.3}, "r²SCAN-D4 against ωB97M-V": {"on_each_member's_sign": {"agree": 10, "disagree": 0}, "on_each_pair's_order": {"agree": 43, "disagree": 0, "too_close_to_tell": 2}, "mean_difference": -0.087, "mean_absolute_difference_as_percent_of_the_mean_size": 0.8, "mean_absolute_difference_in_changes_between_members_as_percent_of_their_mean_size": 7.4}, "B2GP-PLYP-D3(BJ) against ωB97M-V": {"on_each_member's_sign": {"agree": 10, "disagree": 0}, "on_each_pair's_order": {"agree": 41, "disagree": 0, "too_close_to_tell": 4}, "mean_difference": -0.016, "mean_absolute_difference_as_percent_of_the_mean_size": 0.3, "mean_absolute_difference_in_changes_between_members_as_percent_of_their_mean_size": 7.2}, "CCSD(T) against ωB97M-V": {"on_each_member's_sign": {"agree": 10, "disagree": 0}, "on_each_pair's_order": {"agree": 42, "disagree": 0, "too_close_to_tell": 3}, "mean_difference": 0.086, "mean_absolute_difference_as_percent_of_the_mean_size": 0.8, "mean_absolute_difference_in_changes_between_members_as_percent_of_their_mean_size": 8.6}}}, {"quantity": "the threshold at 0 K of dissociative attachment, with the electron on what remains, in eV", "methods_and_checks": ["A threshold is the least energy that an electron has to bring for the parts at rest, with no barrier or resonance calculated, and a negative one means that the step gives out energy. Single points in PySCF, in a triple-zeta basis with diffuse functions (quadruple zeta for CCSD(T)), on ωB97X-D3(BJ) structures, with a shared spin–orbit shift and, unless the value is vertical, zero-point energy. A member may never have been made. Each ion has the lowest form that any start reached. Other isomers weren't searched for, and may lie lower. Thresholds of attachment aren't checked against measurements."], "members": [{"member": "e⁻ + TiCl(NH2)2 → TiCl(NH2)⁻ + NH2", "note": "In the reference determinant of CCSD(T), TiCl(NH2)⁻ is a mixture of spins (⟨S²⟩ is 1.03, against 0.75 for a pure doublet), which makes CCSD(T) and B2GP-PLYP-D3(BJ) less sure.", "ωB97M-V": 3.09, "PBE0-D3(BJ)": 3.26, "r²SCAN-D4": 3.34, "B2GP-PLYP-D3(BJ)": 3.35, "CCSD(T)": 3.26}, {"member": "e⁻ + ZrCl(NH2)2 → ZrCl(NH2)⁻ + NH2", "ωB97M-V": 3.56, "PBE0-D3(BJ)": 3.65, "r²SCAN-D4": 3.7, "B2GP-PLYP-D3(BJ)": 3.62, "CCSD(T)": 3.5}, {"member": "e⁻ + HfCl(NH2)2 → HfCl(NH2)⁻ + NH2", "ωB97M-V": 3.72, "PBE0-D3(BJ)": 3.78, "r²SCAN-D4": 3.87, "B2GP-PLYP-D3(BJ)": 3.74, "CCSD(T)": 3.63}, {"member": "e⁻ + BCl(NH2)2 → BCl(NH2)⁻ + NH2", "ωB97M-V": 4.83, "PBE0-D3(BJ)": 4.87, "r²SCAN-D4": 4.74, "B2GP-PLYP-D3(BJ)": 4.87, "CCSD(T)": 4.74}, {"member": "e⁻ + AlCl(NH2)2 → AlCl(NH2)⁻ + NH2", "ωB97M-V": 2.87, "PBE0-D3(BJ)": 2.77, "r²SCAN-D4": 2.82, "B2GP-PLYP-D3(BJ)": 2.92, "CCSD(T)": 2.86}, {"member": "e⁻ + GaCl(NH2)2 → GaCl(NH2)⁻ + NH2", "ωB97M-V": 1.43, "PBE0-D3(BJ)": 1.44, "r²SCAN-D4": 1.34, "B2GP-PLYP-D3(BJ)": 1.51, "CCSD(T)": 1.52}, {"member": "e⁻ + InCl(NH2)2 → InCl(NH2)⁻ + NH2", "ωB97M-V": 0.45, "PBE0-D3(BJ)": 0.39, "r²SCAN-D4": 0.28, "B2GP-PLYP-D3(BJ)": 0.36, "CCSD(T)": 0.42}, {"member": "e⁻ + SiCl(NH2)2 → SiCl(NH2)⁻ + NH2", "ωB97M-V": 2.29, "PBE0-D3(BJ)": 2.3, "r²SCAN-D4": 2.3, "B2GP-PLYP-D3(BJ)": 2.37, "CCSD(T)": 2.31}, {"member": "e⁻ + GeCl(NH2)2 → GeCl(NH2)⁻ + NH2", "ωB97M-V": 0.88, "PBE0-D3(BJ)": 0.9, "r²SCAN-D4": 0.86, "B2GP-PLYP-D3(BJ)": 0.94, "CCSD(T)": 0.92}, {"member": "e⁻ + SnCl(NH2)2 → SnCl(NH2)⁻ + NH2", "ωB97M-V": 0.33, "PBE0-D3(BJ)": 0.34, "r²SCAN-D4": 0.32, "B2GP-PLYP-D3(BJ)": 0.3, "CCSD(T)": 0.31}], "agreement": {"margin": 0.05, "all methods": {"on_each_member's_sign": {"agree": 10, "disagree": 0}, "on_each_pair's_order": {"agree": 44, "disagree": 0, "too_close_to_tell": 1}}, "PBE0-D3(BJ) against ωB97M-V": {"on_each_member's_sign": {"agree": 10, "disagree": 0}, "on_each_pair's_order": {"agree": 44, "disagree": 0, "too_close_to_tell": 1}, "mean_difference": 0.025, "mean_absolute_difference_as_percent_of_the_mean_size": 2.4, "mean_absolute_difference_in_changes_between_members_as_percent_of_their_mean_size": 4.7}, "r²SCAN-D4 against ωB97M-V": {"on_each_member's_sign": {"agree": 10, "disagree": 0}, "on_each_pair's_order": {"agree": 44, "disagree": 0, "too_close_to_tell": 1}, "mean_difference": 0.012, "mean_absolute_difference_as_percent_of_the_mean_size": 4.2, "mean_absolute_difference_in_changes_between_members_as_percent_of_their_mean_size": 8.3}, "B2GP-PLYP-D3(BJ) against ωB97M-V": {"on_each_member's_sign": {"agree": 10, "disagree": 0}, "on_each_pair's_order": {"agree": 45, "disagree": 0}, "mean_difference": 0.053, "mean_absolute_difference_as_percent_of_the_mean_size": 3.3, "mean_absolute_difference_in_changes_between_members_as_percent_of_their_mean_size": 5.2}, "CCSD(T) against ωB97M-V": {"on_each_member's_sign": {"agree": 10, "disagree": 0}, "on_each_pair's_order": {"agree": 45, "disagree": 0}, "mean_difference": 0.002, "mean_absolute_difference_as_percent_of_the_mean_size": 2.6, "mean_absolute_difference_in_changes_between_members_as_percent_of_their_mean_size": 5.2}}}]}